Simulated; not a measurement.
{"formula": "BaCuN", "space_group": "C2/c", "property": "Bader charges", "method": {"name": "r²SCAN, with Bader's analysis of the density", "program": "our DFT code", "known_error": "In our tests on over 100 crystals, our DFT code's and VASP's mean charges of an element differed by 0.01 e in the median, and by about 0.3 e at most, in perchlorates, where our DFT code's match a calculation with all the electrons."}, "notes": ["A Bader charge is not an oxidation state: in a salt it's usually smaller, and in an alloy it also counts how the atoms share the space.", "Our own script averages the atoms' charges, and gives any maximum of the density on a bond between two like atoms of a non-metal or metalloid to those atoms.", "Electrons between the atoms, as in an electride, count as an atom's unless the density has a maximum there."], "caution": "The crystal's structure or ground state is in some doubt; see the notes after the results.", "structure": {"cell": {"a": 14.402, "b": 5.574, "c": 9.494, "beta": 102.79}, "sites": [["Ba", "4e", 0, 0.2827, 0.25], ["Ba", "8f", 0.1684, 0.2383, 0.6292], ["Cu", "4c", 0.25, 0.25, 0], ["Cu", "8f", 0.0743, 0.2315, 0.9413], ["N", "4a", 0, 0, 0], ["N", "8f", 0.1587, 0.457, 0.8942]], "relaxed_in": "r²SCAN", "starting_structure": "a measured one from the Crystallography Open Database"}, "values": {"mean_charges_e": {"Ba": 1.34, "Cu": 0.2, "N": -1.55}, "mean_basin_volumes_Å3": {"Ba": 27.3, "Cu": 18.7, "N": 15.9}}, "ground_state": {"method": "r²SCAN", "program": "our DFT code", "energy_above_hull_meV_per_atom": 0, "magnetic_order": "none"}, "notes_on_the_results": {"notes": ["The remaining notes are on the crystal's structure and ground state.", "The ground state's bands, in r²SCAN, touch or overlap only slightly, and that functional can close a real gap."]}, "run_times": {"this_property": ["Our DFT code, r²SCAN single point with Bader charges (18 atoms, 288 k-points): 33 s on 16 vCPUs (AMD EPYC)."]}}